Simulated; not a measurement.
{"molecule": "HNEt2", "what": "How diethylamine ionises, takes up an electron and breaks into ions, in the gas", "formula": "C4H11N", "smiles": "CCNCC", "about": "Each species is calculated as one molecule in vacuum, in its lowest form found. Molecules are chosen to fill series, and some have never been made.", "series": ["The ions of alkylamines, in the gas", "Ions by the loss of CH3 from alkylamines, in the gas", "Ions by the loss of C2H5 from alkylamines, in the gas", "Ions by the loss of H from alkylamines, in the gas"], "method": {"program": "PySCF 2.15.1, with density fitting. Our own code converges most of its orbitals, by direct minimisation, moves the atoms, and does some of its sums in a faster order.", "structures": "Relaxed in ωB97X-D3(BJ) and def2-TZVP (def2-SVP on C and H past 12 atoms), with core potentials beyond Kr, and with diffuse s and p functions for an anion. Differences of its forces gave the harmonic vibrations. Hirshfeld's charges and spins rest on spherical, spin-restricted Hartree–Fock atoms in their ground configurations, with fractional fillings.", "search": "A neutral's shapes, conformers and spins were searched with the learned potential OrbMol-v2, and then with DFT. Each ion was relaxed in its likely spins, first in def2-SVP, from the neutral's structure, from forms that the potential proposed and, with up to 8 atoms, from stretched and bent ones. It's the lowest form that any start reached, even if its bonds changed. Other isomers weren't searched for, and may lie lower.", "energies": "Differences of single points on those structures, with all electrons and scalar relativity (X2C), in x2c-TZVPPall with diffuse s, p and d functions (on H, x2c-TZVPall with a diffuse s). Each electronic state is the lowest found in ωB97X-D3(BJ), and the other methods start from it. Open shells are unrestricted, and so is a singlet where that was found to lower it. The main method is ωB97M-V, whose VV10 term is added after convergence, and B2GP-PLYP is a double hybrid. Each species has the spin that is lowest in ωB97M-V, unless all three other functionals put another lower. PBE0, and r²SCAN more so, tend to spread a hole or an extra electron too widely, which makes such ions too stable. An anion counts only if it holds its electron, in ωB97M-V and at its own structure, since the energy of one that doesn't depends on the basis.", "CCSD(T)": "On BHandHLYP's determinant of the same state, in x2c-QZVPPall with diffuse s to f functions (on H, x2c-TZVPPall with diffuse s and p). The empty orbitals are cut to the natural ones with fillings over about 10⁻⁴, and MP2 adds the rest. The valence is correlated, with the outer core of groups 1 to 12 and the filled d shell of groups 13 and 14. It isn't extrapolated to a complete basis.", "shared_terms": "Every method's value includes the same spin–orbit shift, from two-component X2C with Boettger's screening, in a split-valence basis, with 30% exact and 70% non-collinear Slater exchange, whose spin part is scaled where a transition metal's spin would otherwise change. In tests that scaling itself lowered a state by up to 0.14 eV (2% of an ionisation energy), and which states had it isn't recorded. The shift can also miss much of a degenerate level's lowering, which matters most in small radicals of heavy metals. Adiabatic values and thresholds are for 0 K, with the same unscaled zero-point energies. Vertical ones have none. An affinity is positive where the anion lies below the neutral.", "neutrals_whose_search_was_refined_in_PBE0-D3(BJ)_in_dft": ["HNEt2", "CH3", "NHEt", "C2H5", "NEt2"]}, "checks_against_measurements": ["On 58 measured vertical ionisation energies of main-group molecules (all closed-shell, and mostly halides, hydrides and organics), ωB97M-V is off by a mean of 0.14 eV (1.3%), which passes the limit of 3% that was set beforehand, as do its trends. Its mean signed error is -0.7%, and its largest is 0.64 eV. Its differences between related molecules are 8% off, and 123 of the 123 that are clearly not zero have the right sign. The other methods' mean errors are PBE0-D3(BJ) 2.6% on 58, r²SCAN-D4 3.9% on 58, B2GP-PLYP-D3(BJ) 1.5% on 58, CCSD(T) 0.8% on 57.", "On 34 measured adiabatic ionisation energies of main-group molecules (mostly small hydrides, halides and alkyls, and none of Ga, In, Sn or Zn), ωB97M-V is off by a mean of 0.16 eV (1.6%), which passes the limit of 3% that was set beforehand, as do its trends. Its mean signed error is -1.5%, and its largest is 0.49 eV. Its differences between related molecules are 6% off, and 62 of the 63 that are clearly not zero have the right sign. The other methods' mean errors are PBE0-D3(BJ) 2.0% on 52, r²SCAN-D4 2.6% on 52, B2GP-PLYP-D3(BJ) 1.4% on 52, CCSD(T) 0.7% on 52. Cases that ωB97M-V was probably fitted to don't count for it.", "On 16 measured thresholds of dissociative ionisation (of halomethanes, three hydrides and three carbonyls), ωB97M-V is off by a mean of 0.25 eV (2.1%), which passes the limit of 3% that was set beforehand, as do its trends. Its mean signed error is -2.1%, and its largest is 0.86 eV. Its differences between related molecules are 8% off, and 20 of the 21 that are clearly not zero have the right sign. The other methods' mean errors are PBE0-D3(BJ) 0.8% on 16, r²SCAN-D4 2.1% on 16, B2GP-PLYP-D3(BJ) 4.0% on 16, CCSD(T) 1.0% on 14.", "Vertical affinities and the other thresholds have no check of their own."], "check_of_the_search": "120 of these molecules, of up to 25 atoms, were drawn at random and calculated again from other starts, with twice the search. Of 63 main-group ones, 59 kept their ionisation energies and adiabatic affinity within 0.05 eV (about 0.5% of an ionisation energy), and in 1 a value changed by over 0.2 eV or only one search found the ion. Of 57 with a transition metal, 54 kept their ionisation energies and adiabatic affinity within 0.05 eV (about 0.5% of an ionisation energy), and in none a value changed by over 0.2 eV or only one search found the ion.", "check_in_a_second_code": "Psi4 1.11 repeated ωB97M-V's single points for 56 small molecules drawn at random, from its own first guess and with no search for the electronic state. Of 99 adiabatic ionisation energies and affinities, 88 agree within 0.02 eV (about 0.2% of an ionisation energy, or 1% of an affinity), and 9 differ by over 0.1 eV. In 8 of those Psi4's total energies are the higher, as they would be if it stopped in a higher state. The median difference is 0.3 meV. ", "ionisation": {"vertical_ionisation_energy": {"eV": {"ωB97M-V": 8.69, "PBE0-D3(BJ)": 8.52, "r²SCAN-D4": 8.43, "B2GP-PLYP-D3(BJ)": 8.69, "CCSD(T)": 8.78}, "agreement": "They agree on its sign, and span 0.35 eV (4% of ωB97M-V's).", "of_which_eV": {"spin–orbit": 0.0}}, "adiabatic_ionisation_energy": {"eV": {"ωB97M-V": 7.95, "PBE0-D3(BJ)": 7.77, "r²SCAN-D4": 7.69, "B2GP-PLYP-D3(BJ)": 7.94, "CCSD(T)": 8.06}, "agreement": "They agree on its sign, and span 0.37 eV (5% of ωB97M-V's).", "of_which_eV": {"zero-point": -0.06, "spin–orbit": 0.0}}, "the_ion's_relaxation_from_the_neutral's_structure_in_ωB97M-V_eV": -0.69, "the_orbital_that_is_emptied_in_ωB97M-V": {"percent_on": {"N 2p": 70, "H 1s": 19, "C 2p": 5, "N 2s": 5}, "rms_radius_Å": 1.4, "without_that_electron_it_is_a": "doublet"}}, "attachment": {"notes": ["At the neutral's structure, HNEt2⁻ isn't bound in these calculations, so no vertical affinity is given.", "No form of HNEt2⁻ was found that holds its electron and lies less than 1 eV above HNEt2, in ωB97X-D3(BJ) and without zero-point energy."]}, "breaking": {"a_threshold_is": "The least energy that an electron has to bring, for two parts at rest in their lowest forms. An ion can appear later than that, since no barrier or rate of breaking is calculated, and attachment happens only at the molecule's resonances, which aren't calculated either. A negative threshold means that the step gives out energy. To break a bond into neutrals or an ion pair, an electron usually has to excite the molecule first, which can take several eV more than the energy given. Only the breaks that are listed were calculated, and another, such as one within a ligand or the loss of H2 or HX, may need less.", "breaks": [{"parts": [{"species": "CH3CH2NHCH2", "spins": {"CH3CH2NHCH2": "doublet", "CH3CH2NHCH2⁺": "singlet", "CH3CH2NHCH2⁻": "singlet"}, "in_ωB97M-V_eV": {"adiabatic ionisation energy": 5.69, "adiabatic electron affinity": -0.37}}, {"species": "CH3", "name": "methyl radical", "spins": {"CH3": "doublet", "CH3⁺": "singlet", "CH3⁻": "singlet"}, "in_ωB97M-V_eV": {"adiabatic ionisation energy": 9.74, "adiabatic electron affinity": 0.05}}], "thresholds": [{"bond dissociation energy at 0 K": "HNEt2 → CH3CH2NHCH2 + CH3", "eV": {"ωB97M-V": 3.45, "PBE0-D3(BJ)": 3.35, "r²SCAN-D4": 3.11, "B2GP-PLYP-D3(BJ)": 3.35, "CCSD(T)": 3.47}, "agreement": "They agree on its sign, and span 0.36 eV (10% of ωB97M-V's).", "of_which_eV": {"zero-point": -0.34, "spin–orbit": 0.0}}, {"dissociative ionisation": "e⁻ + HNEt2 → CH3CH2NHCH2⁺ + CH3 + 2 e⁻", "eV": {"ωB97M-V": 9.14, "PBE0-D3(BJ)": 9.15, "r²SCAN-D4": 8.96, "B2GP-PLYP-D3(BJ)": 9.03, "CCSD(T)": 9.13}, "agreement": "They agree on its sign, and span 0.19 eV (2% of ωB97M-V's).", "of_which_eV": {"zero-point": -0.22, "spin–orbit": 0.0}, "dissociation_energy_of_HNEt2⁺_into_these_in_ωB97M-V_eV": 1.19}, {"dissociative ionisation": "e⁻ + HNEt2 → CH3CH2NHCH2 + CH3⁺ + 2 e⁻", "eV": {"ωB97M-V": 13.19, "PBE0-D3(BJ)": 13.34, "r²SCAN-D4": 13.27, "B2GP-PLYP-D3(BJ)": 13.13, "CCSD(T)": 13.28}, "agreement": "They agree on its sign, and span 0.21 eV (2% of ωB97M-V's).", "of_which_eV": {"zero-point": -0.3, "spin–orbit": 0.0}, "dissociation_energy_of_HNEt2⁺_into_these_in_ωB97M-V_eV": 5.24}, {"dissociative attachment": "e⁻ + HNEt2 → CH3CH2NHCH2⁻ + CH3", "eV": {"ωB97M-V": 3.83, "PBE0-D3(BJ)": 3.87, "r²SCAN-D4": 3.63, "B2GP-PLYP-D3(BJ)": 3.8, "CCSD(T)": 3.79}, "agreement": "They agree on its sign, and span 0.24 eV (6% of ωB97M-V's).", "of_which_eV": {"zero-point": -0.42, "spin–orbit": 0.0}}, {"dissociative attachment": "e⁻ + HNEt2 → CH3CH2NHCH2 + CH3⁻", "eV": {"ωB97M-V": 3.4, "PBE0-D3(BJ)": 3.42, "r²SCAN-D4": 3.24, "B2GP-PLYP-D3(BJ)": 3.4, "CCSD(T)": 3.42}, "agreement": "They agree on its sign, and span 0.18 eV (5% of ωB97M-V's).", "of_which_eV": {"zero-point": -0.37, "spin–orbit": 0.0}}, {"ion pair": "e⁻ + HNEt2 → CH3CH2NHCH2⁺ + CH3⁻ + e⁻", "eV": {"ωB97M-V": 9.09, "PBE0-D3(BJ)": 9.22, "r²SCAN-D4": 9.09, "B2GP-PLYP-D3(BJ)": 9.07, "CCSD(T)": 9.08}, "agreement": "They agree on its sign, and span 0.15 eV (2% of ωB97M-V's).", "of_which_eV": {"zero-point": -0.25, "spin–orbit": 0.0}}]}, {"parts": [{"species": "NHEt", "name": "ethylaminyl radical", "spins": {"NHEt": "doublet", "NHEt⁺": "singlet", "NHEt⁻": "singlet"}, "in_ωB97M-V_eV": {"adiabatic ionisation energy, to NHEt⁺ (rearranged)": 5.29, "adiabatic electron affinity": 0.52}, "notes": ["NHEt⁺ has 1 stretched or broken C–H bond (2.01 Å) and 1 new N–H contact at a bonding distance (1.02 Å).", "In the search's def2-SVP, the lowest form with the neutral's bonds is a triplet 4.3 eV higher, which may not be a minimum."]}, {"species": "C2H5", "name": "ethyl radical", "spins": {"C2H5": "doublet", "C2H5⁺": "singlet", "C2H5⁻": "singlet"}, "in_ωB97M-V_eV": {"adiabatic ionisation energy": 7.99, "adiabatic electron affinity": -0.24}}], "thresholds": [{"bond dissociation energy at 0 K": "HNEt2 → NHEt + C2H5", "eV": {"ωB97M-V": 3.44, "PBE0-D3(BJ)": 3.31, "r²SCAN-D4": 3.06, "B2GP-PLYP-D3(BJ)": 3.36, "CCSD(T)": 3.46}, "agreement": "They agree on its sign, and span 0.40 eV (12% of ωB97M-V's).", "of_which_eV": {"zero-point": -0.34, "spin–orbit": 0.0}}, {"dissociative ionisation": "e⁻ + HNEt2 → NHEt⁺ (rearranged) + C2H5 + 2 e⁻", "eV": {"ωB97M-V": 8.72, "PBE0-D3(BJ)": 8.7, "r²SCAN-D4": 8.52, "B2GP-PLYP-D3(BJ)": 8.66, "CCSD(T)": 8.82}, "agreement": "They agree on its sign, and span 0.30 eV (3% of ωB97M-V's).", "of_which_eV": {"zero-point": -0.21, "spin–orbit": 0.0}, "dissociation_energy_of_HNEt2⁺_into_these_in_ωB97M-V_eV": 0.78}, {"dissociative ionisation": "e⁻ + HNEt2 → NHEt + C2H5⁺ + 2 e⁻", "eV": {"ωB97M-V": 11.43, "PBE0-D3(BJ)": 11.47, "r²SCAN-D4": 11.34, "B2GP-PLYP-D3(BJ)": 11.45, "CCSD(T)": 11.55}, "agreement": "They agree on its sign, and span 0.21 eV (2% of ωB97M-V's).", "of_which_eV": {"zero-point": -0.3, "spin–orbit": 0.0}, "dissociation_energy_of_HNEt2⁺_into_these_in_ωB97M-V_eV": 3.49}, {"dissociative attachment": "e⁻ + HNEt2 → NHEt⁻ + C2H5", "eV": {"ωB97M-V": 2.91, "PBE0-D3(BJ)": 2.9, "r²SCAN-D4": 2.65, "B2GP-PLYP-D3(BJ)": 2.85, "CCSD(T)": 2.88}, "agreement": "They agree on its sign, and span 0.26 eV (9% of ωB97M-V's).", "of_which_eV": {"zero-point": -0.4, "spin–orbit": 0.0}}, {"dissociative attachment": "e⁻ + HNEt2 → NHEt + C2H5⁻", "eV": {"ωB97M-V": 3.68, "PBE0-D3(BJ)": 3.7, "r²SCAN-D4": 3.5, "B2GP-PLYP-D3(BJ)": 3.7, "CCSD(T)": 3.69}, "agreement": "They agree on its sign, and span 0.20 eV (5% of ωB97M-V's).", "of_which_eV": {"zero-point": -0.38, "spin–orbit": 0.0}}, {"ion pair": "e⁻ + HNEt2 → NHEt⁺ (rearranged) + C2H5⁻ + e⁻", "eV": {"ωB97M-V": 8.97, "PBE0-D3(BJ)": 9.09, "r²SCAN-D4": 8.96, "B2GP-PLYP-D3(BJ)": 9.0, "CCSD(T)": 9.05}, "agreement": "They agree on its sign, and span 0.13 eV (1% of ωB97M-V's).", "of_which_eV": {"zero-point": -0.25, "spin–orbit": 0.0}}]}, {"parts": [{"species": "NEt2", "name": "diethylaminyl radical", "spins": {"NEt2": "doublet", "NEt2⁺": "singlet", "NEt2⁻": "singlet"}, "in_ωB97M-V_eV": {"adiabatic ionisation energy, to NEt2⁺ (rearranged)": 5.09, "adiabatic electron affinity": 0.66}, "notes": ["NEt2⁺ has 1 stretched or broken C–H bond (1.97 Å) and 1 new N–H contact at a bonding distance (1.02 Å).", "In the search's def2-SVP, the lowest form with the neutral's bonds is a triplet 3.6 eV higher, which may not be a minimum."]}, {"species": "H", "name": "hydrogen atom", "spins": {"H": "doublet", "H⁺": "singlet", "H⁻": "singlet"}, "in_ωB97M-V_eV": {"adiabatic ionisation energy": 13.45, "adiabatic electron affinity": 0.76}}], "thresholds": [{"bond dissociation energy at 0 K": "HNEt2 → NEt2 + H", "eV": {"ωB97M-V": 3.93, "PBE0-D3(BJ)": 3.78, "r²SCAN-D4": 3.7, "B2GP-PLYP-D3(BJ)": 3.87, "CCSD(T)": 3.97}, "agreement": "They agree on its sign, and span 0.27 eV (7% of ωB97M-V's).", "of_which_eV": {"zero-point": -0.41, "spin–orbit": 0.0}}, {"dissociative ionisation": "e⁻ + HNEt2 → NEt2⁺ (rearranged) + H + 2 e⁻", "eV": {"ωB97M-V": 9.02, "PBE0-D3(BJ)": 8.95, "r²SCAN-D4": 8.96, "B2GP-PLYP-D3(BJ)": 8.94, "CCSD(T)": 9.08}, "agreement": "They agree on its sign, and span 0.14 eV (2% of ωB97M-V's).", "of_which_eV": {"zero-point": -0.28, "spin–orbit": 0.0}, "dissociation_energy_of_HNEt2⁺_into_these_in_ωB97M-V_eV": 1.07}, {"dissociative ionisation": "e⁻ + HNEt2 → NEt2 + H⁺ + 2 e⁻", "eV": {"ωB97M-V": 17.38, "PBE0-D3(BJ)": 17.42, "r²SCAN-D4": 17.31, "B2GP-PLYP-D3(BJ)": 17.45, "CCSD(T)": 17.57}, "agreement": "They agree on its sign, and span 0.26 eV (1% of ωB97M-V's).", "of_which_eV": {"zero-point": -0.41, "spin–orbit": 0.0}, "dissociation_energy_of_HNEt2⁺_into_these_in_ωB97M-V_eV": 9.43}, {"dissociative attachment": "e⁻ + HNEt2 → NEt2⁻ + H", "eV": {"ωB97M-V": 3.27, "PBE0-D3(BJ)": 3.2, "r²SCAN-D4": 3.1, "B2GP-PLYP-D3(BJ)": 3.21, "CCSD(T)": 3.24}, "agreement": "They agree on its sign, and span 0.17 eV (5% of ωB97M-V's).", "of_which_eV": {"zero-point": -0.49, "spin–orbit": 0.0}}, {"dissociative attachment": "e⁻ + HNEt2 → NEt2 + H⁻", "eV": {"ωB97M-V": 3.16, "PBE0-D3(BJ)": 3.2, "r²SCAN-D4": 3.02, "B2GP-PLYP-D3(BJ)": 3.37, "CCSD(T)": 3.25}, "agreement": "They agree on its sign, and span 0.35 eV (11% of ωB97M-V's).", "of_which_eV": {"zero-point": -0.41, "spin–orbit": 0.0}}, {"ion pair": "e⁻ + HNEt2 → NEt2⁺ (rearranged) + H⁻ + e⁻", "eV": {"ωB97M-V": 8.26, "PBE0-D3(BJ)": 8.37, "r²SCAN-D4": 8.28, "B2GP-PLYP-D3(BJ)": 8.43, "CCSD(T)": 8.36}, "agreement": "They agree on its sign, and span 0.17 eV (2% of ωB97M-V's).", "of_which_eV": {"zero-point": -0.28, "spin–orbit": 0.0}}]}, {"parts": [{"species": "CH3CHNHCH2CH3", "spins": {"CH3CHNHCH2CH3": "doublet", "CH3CHNHCH2CH3⁺": "singlet", "CH3CHNHCH2CH3⁻": "singlet"}, "in_ωB97M-V_eV": {"adiabatic ionisation energy": 5.18, "adiabatic electron affinity": -0.38}}, {"species": "H", "name": "hydrogen atom", "spins": {"H": "doublet", "H⁺": "singlet", "H⁻": "singlet"}, "in_ωB97M-V_eV": {"adiabatic ionisation energy": 13.45, "adiabatic electron affinity": 0.76}}], "thresholds": [{"bond dissociation energy at 0 K": "HNEt2 → CH3CHNHCH2CH3 + H", "eV": {"ωB97M-V": 3.84, "PBE0-D3(BJ)": 3.68, "r²SCAN-D4": 3.63, "B2GP-PLYP-D3(BJ)": 3.78, "CCSD(T)": 3.9}, "agreement": "They agree on its sign, and span 0.27 eV (7% of ωB97M-V's).", "of_which_eV": {"zero-point": -0.38, "spin–orbit": 0.0}}, {"dissociative ionisation": "e⁻ + HNEt2 → CH3CHNHCH2CH3⁺ + H + 2 e⁻", "eV": {"ωB97M-V": 9.02, "PBE0-D3(BJ)": 8.95, "r²SCAN-D4": 8.96, "B2GP-PLYP-D3(BJ)": 8.94, "CCSD(T)": 9.08}, "agreement": "They agree on its sign, and span 0.14 eV (2% of ωB97M-V's).", "of_which_eV": {"zero-point": -0.28, "spin–orbit": 0.0}, "dissociation_energy_of_HNEt2⁺_into_these_in_ωB97M-V_eV": 1.07}, {"dissociative ionisation": "e⁻ + HNEt2 → CH3CHNHCH2CH3 + H⁺ + 2 e⁻", "eV": {"ωB97M-V": 17.29, "PBE0-D3(BJ)": 17.32, "r²SCAN-D4": 17.24, "B2GP-PLYP-D3(BJ)": 17.35, "CCSD(T)": 17.5}, "agreement": "They agree on its sign, and span 0.26 eV (2% of ωB97M-V's).", "of_which_eV": {"zero-point": -0.38, "spin–orbit": 0.0}, "dissociation_energy_of_HNEt2⁺_into_these_in_ωB97M-V_eV": 9.35}, {"dissociative attachment": "e⁻ + HNEt2 → CH3CHNHCH2CH3⁻ + H", "eV": {"ωB97M-V": 4.22, "PBE0-D3(BJ)": 4.18, "r²SCAN-D4": 4.12, "B2GP-PLYP-D3(BJ)": 4.21, "CCSD(T)": 4.2}, "agreement": "They agree on its sign, and span 0.10 eV (2% of ωB97M-V's).", "of_which_eV": {"zero-point": -0.47, "spin–orbit": 0.0}}, {"dissociative attachment": "e⁻ + HNEt2 → CH3CHNHCH2CH3 + H⁻", "eV": {"ωB97M-V": 3.08, "PBE0-D3(BJ)": 3.09, "r²SCAN-D4": 2.96, "B2GP-PLYP-D3(BJ)": 3.27, "CCSD(T)": 3.17}, "agreement": "They agree on its sign, and span 0.31 eV (10% of ωB97M-V's).", "of_which_eV": {"zero-point": -0.38, "spin–orbit": 0.0}}, {"ion pair": "e⁻ + HNEt2 → CH3CHNHCH2CH3⁺ + H⁻ + e⁻", "eV": {"ωB97M-V": 8.26, "PBE0-D3(BJ)": 8.37, "r²SCAN-D4": 8.28, "B2GP-PLYP-D3(BJ)": 8.43, "CCSD(T)": 8.36}, "agreement": "They agree on its sign, and span 0.17 eV (2% of ωB97M-V's).", "of_which_eV": {"zero-point": -0.28, "spin–orbit": 0.0}}]}, {"parts": [{"species": "CH3CH2NHCH2CH2", "spins": {"CH3CH2NHCH2CH2": "doublet", "CH3CH2NHCH2CH2⁺": "singlet", "CH3CH2NHCH2CH2⁻": "singlet"}, "in_ωB97M-V_eV": {"adiabatic ionisation energy, to CH3CH2NHCH2CH2⁺ (rearranged)": 4.72, "adiabatic electron affinity": 0.26}, "notes": ["CH3CH2NHCH2CH2⁺ has 1 stretched or broken C–H bond (2.11 Å) and 1 new C–H contact at a bonding distance (1.10 Å).", "In the search's def2-SVP, the lowest form with the neutral's bonds is a triplet 3.4 eV higher, which may not be a minimum."]}, {"species": "H", "name": "hydrogen atom", "spins": {"H": "doublet", "H⁺": "singlet", "H⁻": "singlet"}, "in_ωB97M-V_eV": {"adiabatic ionisation energy": 13.45, "adiabatic electron affinity": 0.76}}], "thresholds": [{"bond dissociation energy at 0 K": "HNEt2 → CH3CH2NHCH2CH2 + H", "eV": {"ωB97M-V": 4.3, "PBE0-D3(BJ)": 4.15, "r²SCAN-D4": 4.08, "B2GP-PLYP-D3(BJ)": 4.22, "CCSD(T)": 4.31}, "agreement": "They agree on its sign, and span 0.23 eV (5% of ωB97M-V's).", "of_which_eV": {"zero-point": -0.41, "spin–orbit": 0.0}}, {"dissociative ionisation": "e⁻ + HNEt2 → CH3CH2NHCH2CH2⁺ (rearranged) + H + 2 e⁻", "eV": {"ωB97M-V": 9.02, "PBE0-D3(BJ)": 8.95, "r²SCAN-D4": 8.96, "B2GP-PLYP-D3(BJ)": 8.94, "CCSD(T)": 9.08}, "agreement": "They agree on its sign, and span 0.14 eV (2% of ωB97M-V's).", "of_which_eV": {"zero-point": -0.28, "spin–orbit": 0.0}, "dissociation_energy_of_HNEt2⁺_into_these_in_ωB97M-V_eV": 1.07}, {"dissociative ionisation": "e⁻ + HNEt2 → CH3CH2NHCH2CH2 + H⁺ + 2 e⁻", "eV": {"ωB97M-V": 17.75, "PBE0-D3(BJ)": 17.79, "r²SCAN-D4": 17.68, "B2GP-PLYP-D3(BJ)": 17.8, "CCSD(T)": 17.91}, "agreement": "They agree on its sign, and span 0.23 eV (1% of ωB97M-V's).", "of_which_eV": {"zero-point": -0.41, "spin–orbit": 0.0}, "dissociation_energy_of_HNEt2⁺_into_these_in_ωB97M-V_eV": 9.81}, {"dissociative attachment": "e⁻ + HNEt2 → CH3CH2NHCH2CH2⁻ + H", "eV": {"ωB97M-V": 4.04, "PBE0-D3(BJ)": 4.04, "r²SCAN-D4": 3.99, "B2GP-PLYP-D3(BJ)": 4.05, "CCSD(T)": 4.01}, "agreement": "They agree on its sign, and span 0.06 eV (1% of ωB97M-V's).", "of_which_eV": {"zero-point": -0.44, "spin–orbit": 0.0}}, {"dissociative attachment": "e⁻ + HNEt2 → CH3CH2NHCH2CH2 + H⁻", "eV": {"ωB97M-V": 3.54, "PBE0-D3(BJ)": 3.57, "r²SCAN-D4": 3.4, "B2GP-PLYP-D3(BJ)": 3.71, "CCSD(T)": 3.59}, "agreement": "They agree on its sign, and span 0.31 eV (9% of ωB97M-V's).", "of_which_eV": {"zero-point": -0.41, "spin–orbit": 0.0}}, {"ion pair": "e⁻ + HNEt2 → CH3CH2NHCH2CH2⁺ (rearranged) + H⁻ + e⁻", "eV": {"ωB97M-V": 8.26, "PBE0-D3(BJ)": 8.37, "r²SCAN-D4": 8.28, "B2GP-PLYP-D3(BJ)": 8.43, "CCSD(T)": 8.36}, "agreement": "They agree on its sign, and span 0.17 eV (2% of ωB97M-V's).", "of_which_eV": {"zero-point": -0.28, "spin–orbit": 0.0}}]}], "notes": ["In ωB97M-V the lowest dissociative ionisation here is e⁻ + HNEt2 → NHEt⁺ (rearranged) + C2H5 + 2 e⁻, at 8.72 eV. It's the lowest in the other methods too.", "Of the thresholds given, the lowest whose ion keeps its own bonds is e⁻ + HNEt2 → CH3CHNHCH2CH3⁺ + H + 2 e⁻, at 9.02 eV.", "In ωB97M-V the lowest dissociative attachment here is e⁻ + HNEt2 → NHEt⁻ + C2H5, at 2.91 eV. It's the lowest in the other methods too."]}, "structures": [{"species": "HNEt2", "spin": "singlet", "in_ωB97X-D3(BJ)": {"parts": [{"part": "CH3", "count": 1, "distances_Å": {"C–H": [1.101, 1.101, 1.103]}, "Hirshfeld_charge_e": 0.01}, {"part": "CH2", "count": 1, "distances_Å": {"C–C": 1.523, "C–H": [1.104, 1.112]}, "Hirshfeld_charge_e": 0.04}, {"part": "NH", "count": 1, "distances_Å": {"C–N": [1.457, 1.457], "N–H": 1.015}, "Hirshfeld_charge_e": -0.1}, {"part": "CH2", "count": 1, "distances_Å": {"C–H": [1.104, 1.112]}, "Hirshfeld_charge_e": 0.04}, {"part": "CH3", "count": 1, "distances_Å": {"C–C": 1.523, "C–H": [1.101, 1.101, 1.103]}, "Hirshfeld_charge_e": 0.01}], "zero_point_energy_eV": 4.092, "atoms_Å": "C 0.000 0.000 0.000; C -1.322 -0.509 0.558; N -2.452 0.152 -0.082; C -3.745 -0.257 0.453; C -4.881 0.507 -0.212; H 0.048 -0.159 -1.088; H 0.120 1.080 0.190; H 0.852 -0.517 0.468; H -1.415 -1.593 0.369; H -1.336 -0.386 1.664; H -2.352 1.157 0.011; H -3.800 -0.129 1.557; H -3.860 -1.339 0.264; H -5.858 0.180 0.177; H -4.793 1.590 -0.024; H -4.868 0.351 -1.301"}}, {"species": "HNEt2⁺", "spin": "doublet", "⟨S²⟩_in_ωB97M-V": 0.75, "starts_relaxed": {"by the learned potential": 52, "by DFT": 3}, "in_ωB97X-D3(BJ)": {"parts": [{"part": "CH3", "count": 1, "distances_Å": {"C–H": [1.099, 1.1, 1.101]}, "Hirshfeld_charge_e": 0.13, "Hirshfeld_spin": 0.01}, {"part": "CH2", "count": 1, "distances_Å": {"C–C": 1.52, "C–H": [1.104, 1.113]}, "Hirshfeld_charge_e": 0.22, "Hirshfeld_spin": 0.14}, {"part": "NH", "count": 1, "distances_Å": {"C–N": [1.44, 1.44], "N–H": 1.022}, "Hirshfeld_charge_e": 0.3, "Hirshfeld_spin": 0.7}, {"part": "CH2", "count": 1, "distances_Å": {"C–H": [1.103, 1.113]}, "Hirshfeld_charge_e": 0.22, "Hirshfeld_spin": 0.14}, {"part": "CH3", "count": 1, "distances_Å": {"C–C": 1.521, "C–H": [1.099, 1.1, 1.101]}, "Hirshfeld_charge_e": 0.13, "Hirshfeld_spin": 0.02}], "zero_point_energy_eV": 4.032, "atoms_Å": "C 0.000 0.000 0.000; C -0.912 -1.178 0.302; N -2.268 -0.779 0.578; C -3.214 -1.572 1.320; C -4.657 -1.259 0.954; H -0.363 0.579 -0.864; H 0.093 0.666 0.871; H 1.002 -0.375 -0.249; H -0.979 -1.873 -0.564; H -0.572 -1.797 1.151; H -2.580 0.128 0.226; H -3.014 -1.344 2.391; H -2.940 -2.632 1.182; H -5.326 -1.854 1.591; H -4.894 -0.197 1.123; H -4.867 -1.516 -0.095"}}], "run_times": ["ωB97X-D3(BJ) relaxations of a neutral species, with its vibrations, and its single points in four functionals and with spin–orbit coupling, and its ions at that structure, its Hartree–Fock orbitals and its dipole in small fields, in PySCF, 9 runs (1 to 16 atoms): 6 to 878 s each on 4 vCPUs (AMD EPYC).", "CCSD(T) in a quadruple-zeta basis, in PySCF, 22 runs (12 to 16 atoms): 86 to 946 s each on 8 vCPUs (AMD EPYC, Intel Xeon).", "search over the ions' shapes, conformers and spins, with the learned potential OrbMol-v2, 8 runs (4 to 16 atoms): 24 to 202 s each on 4 vCPUs (AMD EPYC).", "ωB97X-D3(BJ) relaxations of a cation, with its vibrations, and its single points in four functionals and with spin–orbit coupling, in PySCF, 9 runs (1 to 16 atoms): 4 to 454 s each on 4 vCPUs (AMD EPYC).", "ωB97X-D3(BJ) relaxations of an anion, in PySCF (16 atoms): 91 s on 4 vCPUs (AMD EPYC).", "search over shapes, conformers and spins, with the learned potential OrbMol-v2, 3 runs (12 to 15 atoms): 32 to 47 s each on 4 vCPUs (AMD EPYC).", "ωB97X-D3(BJ) relaxations of an anion, with its vibrations, and its single points in four functionals and with spin–orbit coupling, in PySCF, 8 runs (1 to 15 atoms): 4 to 678 s each on 4 vCPUs (AMD EPYC, Intel Xeon).", "CCSD(T) in a quadruple-zeta basis, in PySCF, 12 runs (1 to 9 atoms): 4 to 223 s each on 4 vCPUs (AMD EPYC, Intel Xeon)."]}